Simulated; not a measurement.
{"formula": "LaAsSe", "space_group": "P2_1/m", "property": "plasma frequency and Fermi velocity", "method": {"name": "r²SCAN+rVV10", "program": "The DFT code and BoltzTraP2 26.3.1", "known_error": "In our tests on 28 metals, its plasma frequencies missed the measured ones by 13% in the median and were mostly too high, most of all in the magnets Fe and FeSn, at 1.7 and 2.6 times the measured."}, "caution": "Some of these results are doubtful; see the notes after them.", "values": {"plasma_frequency_eV": null, "rms_fermi_velocity_1e5_m_per_s": null, "resistivity_times_mean_free_path_1e-16_ohm_m2": null}, "structure": {"cell": {"a": 4.176, "b": 4.039, "c": 9.06, "beta": 91.11}, "sites": [["La", "2e", 0.2377, 0.25, 0.2826], ["As", "2e", 0.6913, 0.25, 0.0063], ["Se", "2e", 0.2553, 0.25, 0.6283]], "relaxed_in": "r²SCAN+rVV10", "starting_structure": "a calculated one, made by putting other elements into a structure from the Materials Project or the Crystallography Open Database and relaxing it with the learned potential PET-OMat"}, "ground_state": {"method": "r²SCAN+rVV10", "program": "dft", "energy_above_hull_meV_per_atom": 13, "magnetic_order": "none"}, "notes_on_the_results": {"notes": ["BoltzTraP2 interpolated the bands from 15876 irreducible k-points. The sums over the Fermi surface are at 300 K, without spin–orbit coupling. The plasma frequency is Drude's, unscreened. All electrons are taken to have one mean free path λ, which isn't calculated. Correlations that make electrons heavier are left out. The figures below failed a check, so they are only a guide, and aren't given as values.", "The plasma frequency is 1.04 eV along b, 0.65 normal to the bc plane and 0.26 along c, with a root mean square of 0.73. The root-mean-square velocity is 6.49 × 10⁵ m/s. On their own k-mesh, these sums have 0.012 states per eV and atom at the Fermi level.", "The resistivity times λ is 373 × 10⁻¹⁶ Ω m² along b, 625 along a and 3500 along c, with a harmonic mean of 657. A product of over 999 isn't given as a value, since it is only rough, and the k-mesh's noise can make it far too low.", "With under 0.02 states per eV and atom at the Fermi level the sums are unsure, since the k-meshes may miss or misjudge such small pockets of carriers.", "These figures aren't quite converged: between the two densest k-meshes that were used, the lowest, the middle and the highest plasma frequency differ by 0.01, 0.01 and 0.05 eV, and their root mean square by 4%.", "The remaining notes are on the crystal's structure and ground state.", "The crystal lies 13 meV per atom above another structure of this formula, one built by analogy with a form of CeAsSe, in space group Pnma."]}, "run_times": {"this_property": ["r²SCAN+rVV10 single point with band energies, 18 runs (6 atoms, 144 k-points): from 7 s (bands at 320 k-points) to 43 s (bands at 2,738 k-points) on 16 vCPUs (AMD EPYC), summing to 6.6 min.", "BoltzTraP2, band interpolation and Boltzmann transport, 4 runs (6 atoms, 3 bands): from 2 s (140 irreducible k-points) to 35 s (2,738 irreducible k-points) on 4 vCPUs (AMD EPYC), summing to 43 s.", "BoltzTraP2, band interpolation and Boltzmann transport, 2 runs (6 atoms, 3 bands): 3.9 min (7,650 irreducible k-points) and 14 min (15,876 irreducible k-points) on 32 vCPUs (AMD EPYC).", "Together these used 12 vCPU-hours."]}}